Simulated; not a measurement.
{"formula": "Nb4PtC2", "space_group": "Cmcm", "property": "plasma frequency and Fermi velocity", "method": {"name": "r²SCAN", "program": "The DFT code and BoltzTraP2 26.3.1", "known_error": "In our tests on 28 metals, its plasma frequencies missed the measured ones by 13% in the median and were mostly too high, most of all in the magnets Fe and FeSn, at 1.7 and 2.6 times the measured."}, "notes": ["BoltzTraP2 interpolated the bands from 1292 irreducible k-points. The sums over the Fermi surface are at 300 K, without spin–orbit coupling. The plasma frequency is Drude's, unscreened. All electrons are taken to have one mean free path λ, which isn't calculated. Correlations that make electrons heavier are left out."], "values": {"plasma_frequency_eV": 3.02, "rms_fermi_velocity_1e5_m_per_s": 3.37, "resistivity_times_mean_free_path_1e-16_ohm_m2": 20.8, "lowest_plasma_frequency_eV": 2.02, "highest_plasma_frequency_eV": 4.17, "resistivity_times_mean_free_path_along_best_axis_1e-16_ohm_m2": 12.1, "resistivity_times_mean_free_path_along_worst_axis_1e-16_ohm_m2": 36.1}, "structure": {"cell": {"a": 3.252, "b": 10.771, "c": 11.357}, "sites": [["Nb", "4a", 0, 0, 0], ["Nb", "4c", 0, 0.416, 0.25], ["Nb", "8f", 0, 0.2599, 0.6036], ["Pt", "4c", 0, 0.1094, 0.25], ["C", "8f", 0, 0.3672, 0.0616]], "relaxed_in": "r²SCAN", "starting_structure": "a calculated one from the Alexandria database"}, "ground_state": {"method": "r²SCAN", "program": "dft", "energy_above_hull_meV_per_atom": 34, "magnetic_order": "none"}, "notes_on_the_results": {"notes": ["The plasma frequency is 4.17 eV along a, 2.41 along c and 2.02 along b, with a root mean square of 3.02. On their own k-mesh, these sums have 0.44 states per eV and atom at the Fermi level.", "The resistivity times λ is 12.1 × 10⁻¹⁶ Ω m² along a, 29.4 along c and 36.1 along b, with a harmonic mean of 20.8."]}, "run_times": {"this_property": ["r²SCAN single point with band energies, 8 runs (14 atoms, 240 k-points): from 8 s (bands at 90 k-points) to 29 s (bands at 510 k-points) on 16 vCPUs, summing to 2.4 min.", "BoltzTraP2, band interpolation and Boltzmann transport, 4 runs (14 atoms, 8 bands): from 3 s (90 irreducible k-points) to 9 s (1,292 irreducible k-points) on 4 vCPUs (AMD EPYC), summing to 19 s.", "Together these used 40 vCPU-minutes."]}}